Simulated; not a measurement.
{"formula": "C11H13BrN2O", "space_group": "P2_1", "property": "Bader charges", "method": {"name": "r²SCAN+rVV10, with Bader's analysis of the density", "program": "our DFT code", "known_error": "In our tests on over 100 crystals, our DFT code's and VASP's mean charges of an element differed by 0.01 e in the median, and by about 0.3 e at most, in perchlorates, where our DFT code's match a calculation with all the electrons."}, "notes": ["Sites are numbered by element in the order of the structure's list, and are given only where an element's atoms differ by 0.05 e or more.", "A Bader charge is not an oxidation state: in a salt it's usually smaller, and in an alloy it also counts how the atoms share the space.", "Our own script averages the atoms' charges, and gives any maximum of the density on a bond between two like atoms of a non-metal or metalloid to those atoms.", "The remaining notes are on the crystal's structure and ground state.", "In a crystal of molecules, the gap in r²SCAN+rVV10 was typically 35 to 45% narrower than by G₀W₀ in our tests."], "structure": {"cell": {"a": 7.212, "b": 8.114, "c": 9.161, "beta": 91.28}, "sites": [["C", "2a", 0.0128, 0, 0.1292], ["C", "2a", 0.0775, 0.8346, 0.4357], ["C", "2a", 0.1039, 0.3828, 0.6365], ["C", "2a", 0.1114, 0.8766, 0.5817], ["C", "2a", 0.1416, 0.514, 0.989], ["C", "2a", 0.214, 0.7494, 0.3613], ["C", "2a", 0.2676, 0.4321, 0.8748], ["C", "2a", 0.2771, 0.8348, 0.6525], ["C", "2a", 0.382, 0.7079, 0.4295], ["C", "2a", 0.3987, 0.2998, 0.9291], ["C", "2a", 0.4113, 0.7522, 0.5742], ["H", "2a", 0.0246, 0.1148, 0.1927], ["H", "2a", 0.0061, 0.9438, 0.6405], ["H", "2a", 0.1505, 0.9584, 0.0991], ["H", "2a", 0.1197, 0.4343, 0.0831], ["H", "2a", 0.142, 0.507, 0.5986], ["H", "2a", 0.1831, 0.637, 0.0235], ["H", "2a", 0.1903, 0.7162, 0.248], ["H", "2a", 0.2136, 0.2995, 0.6002], ["H", "2a", 0.2055, 0.1376, 0.8693], ["H", "2a", 0.3032, 0.8637, 0.7665], ["H", "2a", 0.3471, 0.5252, 0.8158], ["H", "2a", 0.4007, 0.0452, 0.9561], ["H", "2a", 0.4868, 0.6411, 0.3706], ["O", "2a", 0.4498, 0.836, 0.0127], ["N", "2a", 0.0998, 0.3753, 0.7945], ["N", "2a", 0.3359, 0.1467, 0.9119], ["Br", "2a", 0.3615, 0.1949, 0.3294]], "relaxed_in": "r²SCAN+rVV10", "starting_structure": "a measured one from the Crystallography Open Database"}, "values": {"mean_charges_e": {"C": 0.21, "H": 0.12, "O": -1.27, "N": -1.2, "Br": -0.1}, "charges_of_unlike_sites_e": {"C1": 0.3, "C2": -0.01, "C3": 0.36, "C4": -0.04, "C5": -0.02, "C6": -0.03, "C7": 0.31, "C8": -0.01, "C9": 0.0, "C10": 1.55, "C11": -0.13, "H1": 0.0, "H2": 0.05, "H3": 0.05, "H4": 0.02, "H5": 0.03, "H6": 0.06, "H7": 0.07, "H8": 0.04, "H9": 0.45, "H10": 0.09, "H11": 0.06, "H12": 0.52, "H13": 0.08, "N1": -1.06, "N2": -1.35}, "mean_basin_volumes_Å3": {"C": 9.6, "H": 6.1, "O": 18.0, "N": 13.8, "Br": 35.5}}, "ground_state": {"method": "r²SCAN+rVV10", "program": "our DFT code", "energy_above_hull_meV_per_atom": 234, "magnetic_order": "none"}, "run_times": {"this_property": ["Our DFT code, r²SCAN+rVV10 single point with Bader charges (56 atoms, 72 k-points): 35 s on 16 vCPUs (AMD EPYC)."]}}